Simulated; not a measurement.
{"formula": "Gd3WO6Cl3", "space_group": "P6_3/m", "property": "Mössbauer parameters", "of": {"nucleus": "155Gd"}, "method": {"name": "r²SCAN", "program": "dft", "known_error": "In our tests its isomer shifts missed 17 measured ones by 0.02 mm/s on average, of a range of 0.7."}, "notes": ["The parameters are for atoms at rest. Velocities are for the γ ray of 86.5 keV. The coupling is eQVzz, for the ground level's tabulated quadrupole moment Q of +1270 mb (Stone, IAEA, INDC(NDS)-0833, 2021).", "The isomer shift is against a source in SmPd₃, from the density at the nucleus by a straight line that is fitted to the measured shifts of 17 sites. Thirteen of those sites are in closely related silicides, and none is in an oxide. In our tests on three metals, Vzz was 0.4 to 1.6 times the measured one.", "Spin–orbit coupling is left out, which can move the gradients at and beside Gd and W. In our tests it moved some heavy elements' by next to nothing, and Bi's in Bi₂Se₃ by over half.", "The gradients are those of the magnetic state, whose order, uneven filling of the orbitals or slight distortion can give a site a gradient or an asymmetry that the structure's symmetry forbids.", "The remaining notes are on the crystal's structure and ground state.", "In a wide-gap oxide of Ti, V, Nb, Ta, Mo or W, the gap in r²SCAN is typically 0 to 15% below the measured edge of absorption, by our tests.", "r²SCAN can choose the wrong magnetic order, or give one to a crystal that really has none."], "caution": "The crystal's structure or ground state is in some doubt; see the notes after the results.", "values": {"sites": {"Gd": {"isomer_shift_mm_per_s": 0.63, "quadrupole_coupling_mm_per_s": -1.28, "Vzz_1e21_V_per_m2": -2.92, "asymmetry": 0.45, "Vzz_axis": "at right angles to c"}}}, "structure": {"cell": {"a": 9.151, "c": 5.276}, "sites": [["Gd", "6h", 0.4058, 0.0892, 0.25], ["W", "2c", "1/3", "2/3", 0.25], ["O", "12i", 0.1585, 0.5239, 0.0161], ["Cl", "6h", 0.0487, 0.8072, 0.25]], "relaxed_in": "r²SCAN", "starting_structure": "a calculated one from the Materials Project"}, "ground_state": {"method": "r²SCAN", "program": "dft", "energy_above_hull_meV_per_atom": 0, "magnetic_order": "ferromagnetic", "kind_of_order_is_decided_in_this_method": false}, "notes_on_the_results": {"notes": ["No hyperfine field is given, since in our tests at Eu and Gd its contact part was 3 to 8 times the whole measured field.", "The remaining notes are on the crystal's structure and ground state.", "The magnetic order is undecided, since the lowest states are too close to rank with confidence."]}, "run_times": {"this_property": ["r²SCAN single point with electric field gradients (26 atoms, 112 k-points, spin-polarised): 45 s on 16 vCPUs (Intel Xeon)."]}}